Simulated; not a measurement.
{"formula": "TiS3", "space_group": "P2_1/m", "property": "the optical frequencies, with the atoms that move in each", "method": {"name": "lattice dynamics at Γ, starting from the crystal as relaxed in SCAN", "program": "VASP 6.6.1", "run_in": "SCAN", "as_run": ["VASP calculated the vibrations at Γ from displacements in SCAN, for the relaxed crystal."], "in_general": "The harmonic frequencies at the zone centre of the primitive cell are calculated in the ground state's own method and magnetic order, for a metal or an insulator. They leave out the longitudinal shift, anharmonicity and the rest of the zone, so they can't show that a crystal is stable. Against 15 or more crystals' measurements, r²SCAN's and HSE06's highest frequency was typically 2 or 3% off, more if soft. Our DFT code gives the force constants, or VASP the forces on displaced atoms, from which our own scripts take them. The scripts impose the crystal's symmetry and the acoustic sum rule, and find the modes."}, "notes": ["VASP calculated the vibrations at Γ from displacements in SCAN, for the relaxed crystal."], "values": {"lowest_optical_vibration_at_Γ_in_cm⁻¹": 78, "highest_vibration_at_Γ_without_the_longitudinal_shift_in_cm⁻¹": 563}, "structure": {"cell": {"a": 5.025, "b": 3.409, "c": 9.019, "beta": 97.64}, "sites": [["Ti", "2e", 0.2147, 0.25, 0.351], ["S", "2e", 0.0283, 0.25, 0.8159], ["S", "2e", 0.6235, 0.25, 0.8168], ["S", "2e", 0.7377, 0.25, 0.4515]], "relaxed_in": "SCAN", "starting_structure": "a measured one from the Crystallography Open Database"}, "notes_on_the_results": {"notes": ["Optical vibrations at Γ in cm⁻¹, each with the element that has the largest share of its kinetic energy: 78 (100% S), 83 (87% S), 85 (100% S), 101 (93% S), 115 (71% S), 118 (65% S), 169 (72% S), 199 (98% S), 214 (99% S), 224 (98% S), 264 (69% Ti), 272 (66% Ti), 289 (98% S), 298 (85% S), 301 (56% S), 303 (74% S), 323 (58% Ti), 368 (50% Ti), 400 (50% Ti), 559 (98% S), 563 (97% S). In a polar crystal these are the transverse frequencies.", "Each element's frequency in cm⁻¹, if one of its atoms moved in every primitive cell, all in step, with the other atoms held, as a root mean square over sites and directions: Ti 264 and S 272. That leaves out the forces between an atom and its own copies, the nearest 3.4 Å away, so an atom that moved alone could be far faster. The root mean square of all the frequencies at Γ, with the three acoustic ones as zero, is 270 cm⁻¹."]}, "run_times": {"this_calculation": ["VASP, SCAN forces in one displaced cell for Γ phonons, 16 runs (8 atoms, 252 k-points): 99 s to 3.4 min each on 16 vCPUs, summing to 43 min."]}}